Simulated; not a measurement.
{"formula": "SrCa4O5", "space_group": "C2/m", "property": "point defect", "of": {"defect": "La on Ca's site", "site": ["Ca", "4i", 0.399, 0, 0.5952]}, "method": {"name": "HSE06 supercell at one k-point, with the atoms held where r²SCAN left them after a search in PBEsol, and corrected for its size", "program": "VASP 6.6.1, with our DFT code for the band gap and the permittivities, and pydefect 0.10.1 for the correction"}, "notes": ["Charges from +1 to −1 were calculated, in a supercell of 80 atoms whose images lie 10.9 Å apart. There, at one mean-value k-point, away from Γ, VASP relaxed eleven defect structures with PBEsol, and then, with r²SCAN, the best at each charge that the defect held. A relaxation stops, often at its first step in the second functional, once it is predicted to gain under 4 meV more in the first or 8 meV in the second, and that gain is counted. One that runs out of steps may have up to 50 meV left. The size correction (after Kumagai and Oba) uses a static permittivity of 15.0 to 16.1 by axis. Of two sites it is on the one that is lowest at a charge of +1, by 0.00 eV in PBEsol. Its other charges were started only there, and on another site its levels may differ.", "Only the nearest neighbours are listed, so longer bonds may be left out.", "The remaining notes are on the crystal's structure and ground state.", "The gap in r²SCAN is typically 20 to 30% too narrow, by our tests."], "caution": "Some of these results are doubtful; see the notes after them.", "structure": {"cell": {"a": 11.429, "b": 3.44, "c": 8.452, "beta": 119.49}, "sites": [["Sr", "2a", 0, 0, 0], ["Ca", "4i", 0.1979, 0, 0.7962], ["Ca", "4i", 0.399, 0, 0.5952], ["O", "2c", 0, 0, 0.5], ["O", "4i", 0.2039, 0, 0.3082], ["O", "4i", 0.3951, 0, 0.1074]], "relaxed_in": "r²SCAN", "starting_structure": "a calculated one from the Alexandria database"}, "values": {"host_band_gap_eV": 5.16, "stable_charges": null, "transition_levels": [{"charges": "+1/0", "above_valence_band_eV": null, "below_conduction_band_eV": null}]}, "ground_state": {"method": "r²SCAN", "program": "our DFT code", "energy_above_hull_meV_per_atom": 20, "magnetic_order": "none"}, "notes_on_the_results": {"notes": ["VASP then ran HSE06 on two of the defect's structures and on the perfect cell, with the atoms held. Those are the states that were stable in r²SCAN or might become so, with any other spin that lay lowest in PBEsol but that neither of the two could hold, and the hybrid hasn't tested any other charge. The valence-band top is the perfect cell's highest level, moved by r²SCAN's step from its k-point to the true top, and the gap of 5.2 eV is HSE06's by our DFT code.", "The study in r²SCAN has these doubts. At a charge of 0 the electron settles on La, whose empty 4f levels r²SCAN puts too low, so that charge's energy and levels aren't settled. The hybrid ran only on its structures, so a level beside a charge of 0 isn't settled here either.", "As the Fermi level rises through the gap, the defect's charge seems to go from +1 to 0. (+1/0) isn't settled: at a charge of 0, the study in r²SCAN, with self-interaction taken out, traps its electron, and the hybrid binds it less than that study does, and by under 0.6 eV if at all, on a structure from that study. It isn't known whether the defect can turn negative.", "Counting from the valence-band top, the study from r²SCAN's energies, in the same gap, has (+1/0) at 4.76 eV. That study's energy at a charge of 0 isn't plain r²SCAN's, whose self-interaction tends to spread a carrier. The trapped electron's energy is taken from its orbital, as calculated in the same structure without that carrier. Not all of that study's levels are settled.", "At a charge of +1, it has 6 O at 2.38 to 2.45 Å, where Ca had 6 O at 2.35 to 2.46 Å.", "With self-interaction taken out, the study in r²SCAN traps an electron 0.40 eV from the conduction-band bottom, at a charge of 0. Methods can differ by half an eV or more on such a carrier, even on one structure.", "Where La has a partly filled d or f shell, its levels are less sure, since its structures and spins come from semilocal functionals, and a hybrid too can misplace such a shell. At a charge of −1 the extra electrons spread widely from each of the search's usual starting structures that settled in PBEsol, whose conduction band lies too low. So four distorted starting structures were relaxed again at a k-point where that band lies 0.59 eV higher. None gave a settled structure with those electrons localised in the gap. A DX centre isn't ruled out.", "These further numbers aren't settled. A state at a charge of 0 isn't counted, since a carrier is bound less than in r²SCAN with its self-interaction taken out. If it is counted, then by HSE06's own states, at +1 and 0, (+1/0) lies 0.12 eV below the conduction-band bottom.", "No starting structure put a second electron into the first one's distortion, so a state with two may lie lower than any here, which would deepen its level or add one.", "HSE06 often makes so wide a gap too narrow, by a few tenths of an eV or, in the widest, by over 2 eV, so levels may lie further from one edge or both than is given, and one just inside the true gap may be missed."], "on_the_method": {"known_error": "Twenty donors' levels were 0.13 eV from measured ones on average, but the eight deeper than 0.1 eV were 0.3 off and the worst 1.2."}}, "run_times": {"this_property": ["Our DFT code, r²SCAN single point (10 atoms, 81 k-points): 8 s on 4 vCPUs (AMD EPYC).", "Our DFT code, HSE06 single point (10 atoms, 36 k-points): 27 s on 16 vCPUs (AMD EPYC).", "Our DFT code, r²SCAN single point with band energies (10 atoms, 144 k-points, bands at 4 k-points): 10 s on 4 vCPUs (AMD EPYC).", "Our DFT code, r²SCAN DFPT Γ-point phonons, permittivity and Born charges with their ground state (10 atoms, 81 k-points, further k-points of its own for the field's response): 19 s on 16 vCPUs (AMD EPYC).", "pydefect, finite-size charge corrections, 18 runs: 1 to 3 s each on 4 vCPUs, summing to 39 s.", "Its runs, timed or not, include those on the perfect crystal, and the semilocal search for the defect's structures."]}}